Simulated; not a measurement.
{"formula": "Ni3IrSi2", "space_group": "Pmc2_1", "property": "optical response and colour of a metal", "method": {"name": "r²SCAN", "program": "dft", "known_error": "In our tests on 21 metals, its reflectance near 633 nm missed the measured one by 4 percentage points in the median, but by 19 to 28 in copper, TiN and AuAl₂, and in an earlier test by 38 in VN."}, "notes": ["The spectrum is that of independent particles, without local fields or spin–orbit coupling. The free electrons' damping isn't calculated, but taken as 0.1 eV. The transitions between bands are smeared by 0.1 eV, and their lifetimes, which would smooth peaks and dips, are left out.", "A reflectance is a flat surface's at normal incidence, and the colour is that of its mirror reflection in daylight. They and ε are means over polarisations. The film is free-standing and has that mean ε, and the sunlight is AM1.5G. The sphere is far smaller than the wavelength, and a value for a range is a mean over photon energy.", "The lowest plasmon is taken as the first energy at which ε₁ rises through zero with an ε₂ under 2, or under 5 if that zero is sharp. The strongest peak of energy loss can lie far higher. Over 8 eV ε₁ often grazes zero, so the plasmon can be many eV wide, and another zero could have counted. Its energy hasn't been tested against measurement."], "values": {"unscreened_plasma_energy_of_free_electrons_eV": 2.91, "least_unscreened_plasma_energy_over_polarisations_eV": 2.08, "polarisation_of_plasmon_and_onset": "along a", "lowest_plasmon_eV": 22.14, "interband_onset_eV": null, "reflectance_percent": {"450 nm": 47, "550 nm": 48, "633 nm": 50, "650 nm": 51}, "permittivity_at_633_nm": {"ε1": 2.9, "ε2": 18}, "interband_ε2": {"0.5 eV": 24, "0.75 eV": 36, "1 eV": 39, "1.25 eV": 30, "1.5 eV": 27, "2 eV": 18, "3 eV": 14, "5 eV": 8.3}, "colour_CIELAB": {"L*": 75, "a*": -1, "b*": 1, "C*": 2}, "sunlight_absorbed_by_an_opaque_piece_percent": 47, "daylight_through_a_10_nm_film_percent": 25, "width_of_hyperbolic_range_eV": 0.0, "absorption_of_a_small_sphere_in_water_um2_per_um3": {"400 to 700 nm": 14, "700 to 1350 nm": 4.6}, "mean_interband_ε2_from_800_to_2500_nm": 33}, "structure": {"cell": {"a": 3.64, "b": 6.907, "c": 5.519}, "sites": [["Ni", "2a", 0, 0.0705, 0], ["Ni", "2a", 0, 0.3009, 0.3968], ["Ni", "2b", 0.5, 0.1877, 0.6908], ["Ir", "2b", 0.5, 0.4262, 0.0794], ["Si", "2a", 0, 0.3742, 0.7948], ["Si", "2b", 0.5, 0.119, 0.29]], "relaxed_in": "r²SCAN", "starting_structure": "a calculated one from the Alexandria database"}, "ground_state": {"method": "r²SCAN", "program": "dft", "energy_above_hull_meV_per_atom": 0, "magnetic_order": "none"}, "notes_on_the_results": {"notes": ["The free electrons' plasma energy is 2.91 eV (3.6 along a, 2.1 along b and 2.9 along c). The plasmon is given for light polarised along a, where the crystal conducts best. That polarisation's ε₁ first rises through zero at 0.53 eV, but with an ε₂ of 32 that is too damped to count as a plasmon. The lowest zero that is sharp, or has little loss, is the plasmon at 22.14 eV.", "Up to 8 eV, the mean ε₂ of the transitions between bands has a local peak of 39 at 0.9 eV. For light polarised along a, the ε₂ of the transitions between bands is already over 1 at 0.3 eV, the lowest energy that is looked at, so no onset is given. A clear window, in which it stays under 1 just above the plasmon, is looked for only where the plasmon lies under 5 eV.", "At 633 nm, depending on the polarisation, it reflects 49% along a, 53% along b and 47% along c, a contrast of 6 points.", "The absorption of a small sphere of it in water has no strong, clear peak between 0.5 and 5 eV, but rises to 39 μm² per μm³ by 5 eV. The sphere's plasmon needs ε₁ near −3.5 and a small ε₂.", "From 6.84 eV to 7.41 eV, ε₁ is negative for one polarisation and positive for another, and that is the widest of several such stretches. But to count as hyperbolic it has to be larger in size than ε₂ in both, and no such range is 0.05 eV wide. Within that stretch it comes nearest at 7.24 eV, where ε is 0.24 + 8.4i along a, −0.44 + 7.6i along b and 0.58 + 9.6i along c."]}, "run_times": {"this_property": ["r²SCAN single point with independent-particle optics (12 atoms, 432 k-points, 216-point k-mesh for the optics, 166 bands, k·p interpolation between the k-points): 3.1 min on 4 vCPUs (AMD EPYC)."]}}